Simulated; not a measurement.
{"formula": "Ba2SrLaO4", "space_group": "P2/m", "property": "orbital make-up of the electronic states", "method": {"name": "r²SCAN, with Löwdin's projections of the states", "program": "our DFT code", "known_error": "In our tests on 61 crystals, our DFT code and VASP agreed within 0.05 eV on a centre and 1 point on a share nine times in ten, but another choice of orbitals often changes a share by 10 to 60% of itself, and typically moves a centre by 0.1 eV, or by 0.3 for an early metal's d and 0.7 for a metal's p."}, "notes": ["Our DFT code projects the states on free atoms' orbitals, made orthogonal by Löwdin's method, and our own script averages over energy, so counts and shares are approximate.", "A shell's centre is the mean energy of the middle 80% of its filled states, over all its element's atoms, and its marks are the means around their 10% and 90% points. Its count includes its share of the bonds, so a formally empty shell has one too.", "What a shell has below the lowest energy that is counted, as in the 2s bands of N, O and F, is left out, so its count can be short.", "Energies are from the Fermi level, and states are counted down to −12 eV, or −17 for Ba 5p. A shell may have gaps between its marks, so its centre is a mean and needn't be a level. Weight in a distant band can pull a mark far out, and the centre too.", "Densities of states are of both spins, and are converged to about 5%, except beside narrow peaks and in dips. Those at the Fermi level are averaged over about 0.1 eV, so beside a steep edge they take in its tail.", "The rest of the states lies in shells that aren't named, such as most elements' outer s, or in no orbital, as between the atoms. Most metals' empty p shells aren't projected on, so their neighbours' counts and shares take in part of that weight.", "The empty d shells of Ba and Sr are projected on for the shares, and not for the counts.", "The d shells of Ba, Sr and La are wide enough to take in part of the neighbours' states, so their weight in the filled states and at the Fermi level can be too high.", "The f shell of La is empty in the free atom, so its count is mixed in from other states, and its weight in the filled states and at the Fermi level depends much on the projection.", "These states are calculated without spin–orbit coupling, which would split Ba 5p."], "values": {"filled_shells": {"Ba 5p": {"electrons_per_atom": 5.8, "centre_eV": -14.22, "lower_mark_eV": -14.8, "upper_mark_eV": -13.6}, "La 5d": {"electrons_per_atom": 1.4, "centre_eV": -4.21, "lower_mark_eV": -5.3, "upper_mark_eV": -0.3}, "La 4f": {"electrons_per_atom": 0.2, "centre_eV": -4.16, "lower_mark_eV": -5.0, "upper_mark_eV": -2.3}, "O 2p": {"electrons_per_atom": 5.1, "centre_eV": -4.42, "lower_mark_eV": -5.2, "upper_mark_eV": -3.8}}, "states_at_the_fermi_level_per_eV_per_atom": 0.23, "mean_states_per_eV_per_atom_in_ranges_from_the_fermi_level": {"−1.5 to 0 eV": 0.083, "−0.3 to 0 eV": 0.2, "0 to 0.3 eV": 0.29, "0 to 1.5 eV": 0.34}, "shares_at_the_fermi_level_percent": {"Ba 5d": 65, "La 5d": 17, "Sr 4d": 8, "O 2p": 5, "La 4f": 3, "the rest": 3}, "states_at_the_fermi_level_per_eV_per_atom_of_its_element": {"Ba 5d": 0.6, "Sr 4d": 0.15, "La 5d": 0.31, "La 4f": 0.057, "O 2p": 0.022}}, "structure": {"cell": {"a": 6.453, "b": 3.745, "c": 6.625, "beta": 108.87}, "sites": [["Ba", "1a", 0, 0, 0], ["Ba", "1e", 0.5, 0.5, 0], ["Sr", "1f", 0, 0.5, 0.5], ["La", "1g", 0.5, 0, 0.5], ["O", "2m", 0.2507, 0, 0.7188], ["O", "2n", 0.2703, 0.5, 0.2861]], "relaxed_in": "r²SCAN", "starting_structure": "a calculated one from the Alexandria database"}, "ground_state": {"method": "r²SCAN", "program": "our DFT code", "energy_above_hull_meV_per_atom": 41, "magnetic_order": "none"}, "notes_on_the_results": {"notes": ["Within 1.5 eV of the Fermi level the density of states, per eV and atom and averaged over about 0.1 eV, is highest (0.50) at the upper end of that range. Unaveraged, it is under 0.002, as in a gap or a very light band, from about −3.44 to −0.94 eV."]}, "run_times": {"this_property": ["Our DFT code, r²SCAN single point with density of states, 2 runs (8 atoms, 360 k-points, 2,178-point k-mesh for the density of states): 42 to 71 s each on 16 vCPUs (Intel Xeon).", "Of these, the runs added for the analysis of the shells (methods run: r²SCAN) used 11 vCPU-minutes.", "Of these, the runs added for the analysis of the Fermi level (methods run: r²SCAN) used 19 vCPU-minutes.", "A calculation may also rest on runs that weren't added for it."]}}